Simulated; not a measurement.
{"formula": "PdCuAu2", "space_group": "Fm-3m", "property": "plasma frequency and Fermi velocity", "method": {"name": "r²SCAN", "program": "The DFT code and BoltzTraP2 26.3.1", "known_error": "In our tests on 28 metals, its plasma frequencies missed the measured ones by 13% in the median and were mostly too high, most of all in the magnets Fe and FeSn, at 1.7 and 2.6 times the measured."}, "notes": ["BoltzTraP2 interpolated the bands from 120 irreducible k-points. The sums over the Fermi surface are at 300 K, without spin–orbit coupling. The plasma frequency is Drude's, unscreened. All electrons are taken to have one mean free path λ, which isn't calculated. Correlations that make electrons heavier are left out."], "caution": "The crystal's structure or ground state is in some doubt; see the notes after the results.", "structure": {"cell": {"a": 6.286}, "sites": [["Pd", "4a", 0, 0, 0], ["Cu", "4b", 0.5, 0.5, 0.5], ["Au", "8c", 0.25, 0.25, 0.25]], "relaxed_in": "r²SCAN", "starting_structure": "a calculated one from the Alexandria database"}, "values": {"plasma_frequency_eV": 7.08, "rms_fermi_velocity_1e5_m_per_s": 10.2, "resistivity_times_mean_free_path_1e-16_ohm_m2": 10.1}, "ground_state": {"method": "r²SCAN", "program": "dft", "energy_above_hull_meV_per_atom": 47, "magnetic_order": "none"}, "notes_on_the_results": {"notes": ["On their own k-mesh, these sums have 0.29 states per eV and atom at the Fermi level.", "The remaining notes are on the crystal's structure and ground state.", "Another structure of this formula, one from Alexandria in space group P4/mmm, lies 33 meV per atom below the crystal."]}, "run_times": {"this_property": ["r²SCAN single point with band energies, 3 runs (4 atoms, 9×9×9 k-mesh): from 8 s (bands at 56 k-points) to 17 s (bands at 320 k-points) on 4 vCPUs (Intel Xeon), summing to 35 s.", "BoltzTraP2, band interpolation and Boltzmann transport, 2 runs (4 atoms, 3 bands): 5 s (56 irreducible k-points) and 6 s (120 irreducible k-points) on 4 vCPUs (AMD EPYC).", "Together these used 3.1 vCPU-minutes."]}}